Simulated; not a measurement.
{"formula": "Pt9Cu3B5", "space_group": "P-62m", "property": "orbital make-up of the electronic states", "method": {"name": "r²SCAN, with Löwdin's projections of the states", "program": "our DFT code", "known_error": "In our tests on 61 crystals, our DFT code and VASP agreed within 0.05 eV on a centre and 1 point on a share nine times in ten, but another choice of orbitals often changes a share by 10 to 60% of itself, and typically moves a centre by 0.1 eV, or by 0.3 for an early metal's d and 0.7 for a metal's p."}, "notes": ["Our DFT code projects the states on free atoms' orbitals, made orthogonal by Löwdin's method, and our own script averages over energy, so counts and shares are approximate.", "A shell's centre is the mean energy of the middle 80% of its filled states, over all its element's atoms, and its marks are the means around their 10% and 90% points. Its count includes its share of the bonds, so a formally empty shell has one too.", "Energies are from the Fermi level, and states are counted down to −12 eV, or −17 for B 2p. A shell may have gaps between its marks, so its centre is a mean and needn't be a level. Weight in a distant band can pull a mark far out, and the centre too.", "Densities of states are of both spins, and are converged to about 5%, except beside narrow peaks and in dips. Those at the Fermi level are averaged over about 0.1 eV, so beside a steep edge they take in its tail.", "The rest of the states lies in shells that aren't named, such as most elements' outer s, or in no orbital, as between the atoms. Most metals' empty p shells aren't projected on, so their neighbours' counts and shares take in part of that weight.", "These states are calculated without spin–orbit coupling, which would split Pt 5d."], "values": {"filled_shells": {"Pt 5d": {"electrons_per_atom": 8.9, "centre_eV": -4.14, "lower_mark_eV": -7.1, "upper_mark_eV": -1.4}, "Cu 3d": {"electrons_per_atom": 9.8, "centre_eV": -2.29, "lower_mark_eV": -4.2, "upper_mark_eV": -1.2}, "B 2p": {"electrons_per_atom": 2.5, "centre_eV": -5.43, "lower_mark_eV": -8.3, "upper_mark_eV": -1.4}}, "states_at_the_fermi_level_per_eV_per_atom": 0.2, "mean_states_per_eV_per_atom_in_ranges_from_the_fermi_level": {"−1.5 to 0 eV": 0.72, "−0.3 to 0 eV": 0.24, "0 to 0.3 eV": 0.22, "0 to 1.5 eV": 0.26}, "shares_at_the_fermi_level_percent": {"Pt 5d": 47, "B 2p": 20, "Cu 3d": 9, "the rest": 25}, "states_at_the_fermi_level_per_eV_per_atom_of_its_element": {"Pt 5d": 0.18, "Cu 3d": 0.1, "B 2p": 0.13}}, "structure": {"cell": {"a": 9.046, "c": 2.95}, "sites": [["Pt", "3f", 0.1769, 0, 0], ["Pt", "6k", 0.1955, 0.7338, 0.5], ["Cu", "3f", 0.4574, 0, 0], ["B", "2c", "1/3", "2/3", 0], ["B", "3g", 0.811, 0, 0.5]], "relaxed_in": "r²SCAN", "starting_structure": "a calculated one from the Materials Project"}, "ground_state": {"method": "r²SCAN", "program": "our DFT code", "energy_above_hull_meV_per_atom": 10, "magnetic_order": "none"}, "notes_on_the_results": {"notes": ["Within 1.5 eV of the Fermi level the density of states, per eV and atom and averaged over about 0.1 eV, is highest (1.38) at −1.40 eV. It stays above half of that from −2.48 to −0.83 eV, which reaches beyond those 1.5 eV. Within 1.5 eV of the Fermi level it is lowest (0.20) at the Fermi level."]}, "run_times": {"this_property": ["Our DFT code, r²SCAN single point with density of states (17 atoms, 300 k-points, 1,782-point k-mesh for the density of states): 51 s on 16 vCPUs (AMD EPYC)."]}}